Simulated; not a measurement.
{"formula": "Na6MoBr12", "space_group": "R-3", "property": "relaxed structure and formation energy", "method": {"name": "r²SCAN+rVV10", "program": "dft"}, "notes": ["A learned potential took the relaxation's first steps, and DFT finished it. No distortion of lower symmetry was looked for, except any that an order of spins or orbitals brings, so the crystal may be unstable against one.", "The hull is built from a list of measured and predicted phases of these elements, in the same method. Most of those were relaxed by a learned potential and then loosely by DFT, which in a few left the potential's cell as it was.", "In our tests the cohesive energies of 22 transition metals missed by 0.4 eV per atom on average, and a compound carries its elements' errors in proportion.", "A label such as Br1 counts that element's sites, in the structure's order.", "The formation energy is relative to bcc Na, bcc Mo and solid Br₂.", "Our list of phases has no other structure of this formula, so none was compared."], "caution": "Some of these results are doubtful; see the notes after them.", "structure": {"cell": {"a": 12.857, "c": 11.906}, "sites": [["Na", "18f", 0.0043, 0.2248, 0.3884], ["Mo", "3a", 0, 0, 0], ["Br", "18f", 0.0083, 0.2195, 0.629], ["Br", "18f", 0.0101, 0.1616, 0.1199]], "relaxed_in": "r²SCAN+rVV10", "before_relaxation": {"source": "a calculated one from the Alexandria database", "space_group": "R-3", "cell": {"a": 13.128, "c": 12.558}, "sites": [["Na", "18f", 0.0042, 0.2247, 0.3897], ["Mo", "3a", 0, 0, 0], ["Br", "18f", 0.0068, 0.2209, 0.6229], ["Br", "18f", 0.0094, 0.1592, 0.1147]]}}, "values": {"formation_energy_eV_per_atom": -1.232, "energy_above_hull_meV_per_atom": 88, "cohesive_energy_eV_per_atom": 2.84, "band_gap_eV": 0.89, "gap_is_direct": false, "least_direct_gap_eV": 0.95, "density_g_per_cm3": 3.49, "volume_Å3_per_atom": 29.9, "magnetic_order": "none", "dimensions_of_bonding": 3, "is_polar": false, "nearest_neighbours_Å": {"Mo–Br": 2.47, "Na–Br": 2.78}, "neighbours": {"Na": "6 Br (4 at 2.78 to 2.87 and 2 at 3.31 Å)", "Mo": "6 Br at 2.47 Å [MoBr₆ octahedron]", "Br1": "4 Na (1 at 2.78, 1 at 2.80 and 2 at 2.87 Å)", "Br2": "1 Mo at 2.47 Å and 2 Na at 3.31 Å"}, "shortest_distances_of_other_pairs_Å": {"Na–Na": 3.91}, "lowest_mixture_of_other_formulas": [{"formula": "NaBr", "space_group": "Fm-3m", "share_of_atoms": 0.632, "formation_energy_eV_per_atom": -1.8, "structure_is_from": "the Materials Project"}, {"formula": "MoBr5", "space_group": "P-1", "share_of_atoms": 0.316, "formation_energy_eV_per_atom": -0.581, "structure_is_by_analogy": true}, {"formula": "Br2", "share_of_atoms": 0.053}], "energy_above_that_mixture_meV_per_atom": 88}, "notes_on_the_results": {"notes": ["Through its 6 Br, Na shares edges with 5 Na, and corners with 4 Na (Na–Br–Na 123 to 147°) and 2 Mo. Through its 6 Br, Mo shares corners with 12 Na.", "No moments survive from a start with parallel spins.", "The band gap is indirect, from Γ to the zone-boundary point k = (0.5, 0, 0.5). The least direct gap lies at Γ. Here k is in the reciprocal axes of the conventional cell.", "At its size, the gap in r²SCAN+rVV10 is typically 20 to 40% too narrow, by our tests, and can be under half the real one."], "on_the_method": {"known_error": "On compounds with a large volume per atom in our tests, it missed measured formation enthalpies by 0.06 eV per atom and volumes by 1.7% on average. Its competing phases and elements may have used any of our builds. Put on one zero, their energies agreed within 0.13 meV per atom in nine of ten, but about one magnetic run in fifty ended in another state."}}, "run_times": {"relaxation_and_ground_state": ["The learned potential PET-MAD, first guess at the structure, which DFT may not use (19 atoms): 14 s on 4 vCPUs (AMD EPYC).", "r²SCAN+rVV10 single point, 3 runs (19 atoms): from 8 s (128 k-points) to 10 s (100 k-points) on 16 vCPUs (Intel Xeon), summing to 28 s.", "r²SCAN+rVV10 relaxation (19 atoms, 54 k-points, 6 steps): 14 s on 16 vCPUs (AMD EPYC).", "r²SCAN+rVV10 single point with band energies, 3 runs (19 atoms, 54 k-points): from 10 s (bands at 15 k-points) to 13 s (bands at 48 k-points) on 16 vCPUs (Intel Xeon), summing to 35 s.", "Together these used 21 vCPU-minutes."]}}